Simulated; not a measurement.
{"material": "TaMoN on GaAs(001)", "family": "metallic compounds on III–V and II–VI semiconductors", "design": {"semiconductor": "GaAs", "face": "(001)", "contact": "TaMoN"}, "name": "TaMoN on GaAs(001)", "semiconductor": "GaAs", "semiconductor_face": "(001)", "contact": "TaMoN", "contact_structure": "relaxed from COD 1525430", "contact_space_group": "P4/nmm", "spin": "none, so any magnetic order is left out", "terminating_element": null, "segregated_element": null, "method": "Periodic cells of alternating semiconductor and contact, each with two interfaces and its own orientation of the contact, which takes the strain. The learned potential PET-MAD chose each cell's endings and arrangement. Our DFT code then relaxed all but the semiconductor's middle in r²SCAN (PAW, 480 eV). A barrier joins r²SCAN's Fermi level to the bulk's HSE06 band edges through the electrostatic potential in that middle, with spin–orbit coupling in the valence edge. It and the interface energy are means of the cell's two interfaces. The interface energy is against the bulk semiconductor and the strained contact, whose strain energy is the learned potential's, at the chemical potentials given, which are in the middle of any range that is left free, and against the pure element for any added atoms. That with no reservoir has each cell at the potentials that favour it least, of those that the two crystals allow. A relaxation has settled once its forces are under 0.12 eV/Å and the next step promises under 0.03 eV, or once they are under 0.35 eV/Å and two steps have gained under 0.03 eV.", "check_against_measurements": {"summary": "This method failed its comparison with measurements on such contacts. Against 47 published barriers of cleanly laid contacts on III–V crystals, nearly all pure metals and two on an antimony-covered face, it was 0.30 eV off (root mean square), and 0.19 eV too low on average. The difference between two contacts on one crystal was 0.22 eV off, which is worse than the 0.17 eV of predicting none, though the difference between two semiconductors under one metal did beat that. These compounds, the ordered alloys and interface energies are unchecked. So these values are this method's, and aren't known to be a real contact's.", "properties": {}}, "notes": ["arsenic's chemical potential is against its layers as r²SCAN relaxed them, which lie much further apart than in grey arsenic", "every interface is clean and at 0 K; the search lets the outer 3 to 4 Å of each crystal mix, which for a reactive metal can take up most or all of the contact, as that may be only 11 Å thick", "the search is short and can miss the lowest arrangement, and the barriers have no image lowering or band bending", "the k-mesh is shifted to leave out the zone's centre, so states at a band's very edge aren't sampled; a negative barrier means that the Fermi level lies in the band, and its size is rough", "VASP supplied the band edges' small steps from the k-mesh to the true extrema, and the spin–orbit shift"], "caution": "Some of these results are doubtful; see the notes after them.", "electron_barrier_eV": 0.56, "hole_barrier_eV": 0.66, "hse06_band_gap_eV": 1.23, "interface_energy_J_per_m2": 0.52, "interface_energy_with_no_reservoir_J_per_m2": 2.43, "values_are": "means over the cells", "cells_without_a_result": 0, "barrier_standard_error_eV": 0.11, "barrier_standard_error_is": "from these cells' scatter", "chemical_potentials_against_the_elements_eV": {"Ga": -0.45, "As": -0.45, "Ta": -0.89, "Mo": -0.89, "N": -0.89}, "cells": [{"contact_face": "(001)", "contact_strains_percent": [-2.9, -2.9], "area_angstrom2": 80.4, "formula": "As45Ga40Mo36N54Ta52", "electron_barrier_eV": 0.45, "hole_barrier_eV": 0.77, "interface_energy_J_per_m2": 0.16, "k_mesh": [4, 4, 1], "largest_force_eV_per_angstrom": 0.067, "relaxation_settled": true, "thickest_mixed_layer_angstrom": 0.0, "contact_atoms": 142, "contact_atoms_over_3.6_angstrom_from_the_semiconductors": 108, "structure_from_the_learned_potential": {"lattice_angstrom": [[4.01, 8.019, 0.0], [-8.019, 4.01, 0.0], [-3.585, 0.589, 45.871]], "species": ["Ta", "Ta", "Ta", "Ta", "Ta", "Ta", "Ta", "Ta", "Ta", "N", "N", "N", "N", "N", "N", "N", "N", "N", "N", "N", "N", "N", "N", "N", "N", "N", "N", "Ta", "Ta", "Ta", "Ta", "Ta", "Ta", "Ta", "Ta", "As", "As", "As", "As", "As", "Ga", "Ga", "Ga", "Ga", "Ga", "As", "As", "As", "As", "As", "Ga", "Ga", "Ga", "Ga", "Ga", "As", "As", "As", "As", "As", "Ga", "Ga", "Ga", "Ga", "Ga", "As", "As", "As", "As", "As", "Ga", "Ga", "Ga", "Ga", "Ga", "As", "As", "As", "As", "As", "Ga", "Ga", "Ga", "Ga", "Ga", "As", "As", "As", "As", "As", "Ga", "Ga", "Ga", "Ga", "Ga", "As", "As", "As", "As", "As", "Ga", "Ga", "Ga", "Ga", "Ga", "As", "As", "As", "As", "As", "Ga", "Ga", "Ga", "Ga", "Ga", "As", "As", "As", "As", "As", "Ta", "Ta", "Ta", "Ta", "Ta", "Ta", "Ta", "N", "Ta", "N", "N", "N", "N", "N", "N", "N", "N", "N", "N", "N", "N", "N", "N", "N", "N", "N", "Ta", "Ta", "Ta", "Ta", "Ta", "Ta", "Ta", "Ta", "Ta", "Mo", "Mo", "Mo", "Mo", "Mo", "Mo", "Mo", "Mo", "Mo", "Mo", "Mo", "Mo", "Mo", "Mo", "Mo", "Mo", "Mo", "Mo", "Ta", "Ta", "Ta", "Ta", "Ta", "Ta", "Ta", "Ta", "Ta", "N", "N", "N", "N", "N", "N", "N", "N", "N", "N", "N", "N", "N", "N", "N", "N", "N", "N", "Ta", "Ta", "Ta", "Ta", "Ta", "Ta", "Ta", "Ta", "Ta", "Mo", "Mo", "Mo", "Mo", "Mo", "Mo", "Mo", "Mo", "Mo", "Mo", "Mo", "Mo", "Mo", "Mo", "Mo", "Mo", "Mo", "Mo"], "cartesian_positions_angstrom": [[-3.999, 10.015, -16.417], [1.39, 7.375, -16.336], [-5.325, 7.337, -16.335], [-1.369, 8.643, -16.336], [-6.684, 4.671, -16.332], [-0.039, 4.642, -16.269], [-3.95, 3.356, -16.268], [-2.645, 6.0, -16.28], [-1.344, 2.0, -16.28], [-1.994, 3.999, -16.068], [3.37, 8.014, -16.064], [-3.35, 8.004, -16.064], [1.991, 5.338, -16.017], [0.676, 2.653, -16.003], [-1.971, 10.68, -16.016], [-4.666, 5.345, -16.002], [0.635, 9.338, -15.988], [-0.616, 6.68, -15.989], [-4.002, 10.017, -14.245], [-6.654, 4.66, -14.021], [-5.357, 7.347, -14.025], [-2.654, 6.085, -14.003], [-1.338, 1.922, -14.007], [1.424, 7.374, -13.99], [-1.404, 8.644, -13.986], [-4.037, 3.33, -13.972], [0.045, 4.669, -13.97], [2.061, 5.374, -13.949], [-2.042, 10.64, -13.949], [0.743, 9.389, -13.846], [-0.723, 6.626, -13.843], [0.527, 2.687, -13.809], [-4.518, 5.311, -13.811], [-3.439, 8.07, -13.38], [3.45, 7.954, -13.383], [-4.01, 10.021, -11.519], [-4.033, 6.227, -11.394], [0.027, 1.777, -11.395], [-0.087, 6.746, -11.25], [0.095, 9.283, -11.25], [-6.015, 6.009, -9.974], [2.016, 6.082, -9.92], [-1.93, 1.926, -9.911], [-2.079, 6.083, -9.911], [-2.015, 9.95, -9.922], [-2.002, 4.004, -8.601], [1.943, 4.019, -8.574], [-5.948, 3.991, -8.572], [2.078, 8.013, -8.43], [-2.073, 8.018, -8.432], [-0.026, 4.017, -7.118], [-3.978, 3.999, -7.118], [-4.091, 8.031, -7.07], [-7.934, 3.994, -7.068], [0.002, 8.018, -7.07], [-4.002, 2.01, -5.678], [-4.019, 6.004, -5.69], [-4.01, 10.021, -5.658], [0.012, 2.011, -5.689], [-0.008, 6.004, -5.678], [2.005, 6.015, -4.253], [-2.005, 2.005, -4.253], [-2.005, 6.015, -4.253], [-2.005, 10.024, -4.253], [-6.015, 6.015, -4.253], [2.005, 8.019, -2.835], [-2.005, 4.01, -2.835], [-2.005, 8.019, -2.835], [-6.015, 4.01, -2.835], [2.005, 4.01, -2.835], [-4.01, 8.019, -1.418], [4.01, 8.019, -1.418], [0.0, 4.01, -1.418], [0.0, 8.019, -1.418], [-4.01, 4.01, -1.418], [-4.01, 10.024, 0.0], [0.0, 2.005, 0.0], [0.0, 6.015, 0.0], [-4.01, 2.005, 0.0], [-4.01, 6.015, 0.0], [-2.005, 6.015, 1.418], [-2.005, 10.024, 1.418], [-6.015, 6.015, 1.418], [2.005, 6.015, 1.418], [-2.005, 2.005, 1.418], [-2.005, 8.019, 2.835], [-6.015, 4.01, 2.835], [2.005, 4.01, 2.835], [2.005, 8.019, 2.835], [-2.005, 4.01, 2.835], [0.0, 4.01, 4.253], [0.0, 8.019, 4.253], [-4.01, 4.01, 4.253], [-4.01, 8.019, 4.253], [0.0, 0.0, 4.253], [0.014, 6.035, 5.692], [-4.008, 2.003, 5.704], [-4.024, 6.002, 5.672], [-4.01, 10.022, 5.67], [-0.018, 2.001, 5.653], [-6.052, 5.924, 7.058], [-2.015, 6.051, 7.07], [-2.03, 10.005, 7.101], [2.033, 6.084, 7.113], [-1.982, 2.034, 7.11], [-6.016, 7.96, 8.384], [-2.042, 4.084, 8.51], [-2.024, 8.014, 8.56], [2.16, 8.102, 8.58], [-6.054, 3.943, 8.568], [0.024, 4.062, 9.779], [0.075, 8.105, 9.828], [-4.098, 7.89, 9.882], [-4.038, 3.992, 9.936], [-7.892, 3.946, 10.25], [0.584, 6.099, 11.165], [-4.942, 9.8, 11.254], [-4.388, 5.967, 11.346], [-3.902, 1.991, 11.348], [-0.216, 2.347, 11.582], [-7.696, 3.952, 13.067], [-2.197, 1.349, 13.415], [-6.288, 6.514, 13.44], [-1.013, 10.519, 13.688], [-3.478, 5.399, 13.707], [0.361, 6.642, 13.753], [-0.842, 3.873, 13.75], [-2.948, 10.033, 13.798], [-4.855, 9.24, 13.793], [-5.685, 4.514, 13.811], [-1.555, 5.905, 13.825], [2.46, 7.354, 13.895], [-2.91, 3.334, 13.917], [1.136, 4.562, 13.932], [-0.163, 8.59, 13.93], [-4.307, 7.278, 13.972], [-0.191, 1.77, 14.128], [-4.901, 2.58, 15.863], [-3.612, 5.263, 15.877], [-2.257, 1.271, 15.904], [-0.889, 3.911, 15.885], [-6.241, 6.575, 15.905], [0.451, 6.568, 15.887], [-4.918, 9.299, 15.937], [-2.242, 7.936, 15.97], [-7.586, 3.89, 16.035], [-2.896, 9.924, 16.162], [-0.249, 8.583, 16.158], [-5.63, 4.571, 16.169], [-1.591, 5.963, 16.161], [-4.231, 7.278, 16.18], [2.454, 7.313, 16.186], [-2.904, 3.263, 16.206], [1.122, 4.554, 16.232], [-0.224, 1.865, 16.254], [-2.239, 7.931, 18.158], [0.431, 6.596, 18.093], [-4.909, 9.269, 18.119], [-3.585, 5.257, 18.093], [-0.907, 3.92, 18.104], [-6.243, 6.582, 18.132], [-4.914, 2.578, 18.1], [-2.25, 1.245, 18.129], [-7.582, 3.906, 18.179], [-0.236, 8.594, 19.681], [2.428, 7.254, 19.688], [-2.906, 9.928, 19.699], [-1.572, 5.918, 19.677], [1.099, 4.588, 19.672], [-4.246, 7.254, 19.682], [-2.913, 3.252, 19.67], [-0.239, 1.917, 19.684], [-5.573, 4.582, 19.691], [-2.238, 7.928, 21.548], [0.435, 6.591, 21.545], [-4.914, 9.264, 21.55], [-3.575, 5.254, 21.546], [-0.902, 3.919, 21.538], [-6.248, 6.594, 21.543], [-4.91, 2.582, 21.551], [-2.24, 1.246, 21.542], [-7.585, 3.919, 21.55], [-0.234, 8.595, 21.901], [2.44, 7.261, 21.904], [-2.908, 9.932, 21.909], [-1.571, 5.923, 21.898], [1.102, 4.586, 21.898], [-4.242, 7.26, 21.901], [-2.905, 3.25, 21.896], [-0.234, 1.913, 21.903], [-5.582, 4.587, 21.905], [-2.238, 7.927, 23.857], [0.433, 6.591, 23.854], [-4.916, 9.264, 23.859], [-3.577, 5.254, 23.855], [-0.903, 3.92, 23.854], [-6.25, 6.593, 23.854], [-4.912, 2.582, 23.855], [-2.242, 1.245, 23.856], [-7.586, 3.919, 23.858], [-0.235, 8.596, 24.214], [2.438, 7.261, 24.213], [-2.909, 9.933, 24.208], [-1.572, 5.924, 24.212], [1.1, 4.587, 24.215], [-4.244, 7.261, 24.208], [-2.906, 3.251, 24.207], [-0.236, 1.914, 24.206], [-5.582, 4.588, 24.205], [-2.247, 7.93, 26.082], [0.432, 6.591, 26.076], [-4.908, 9.263, 26.082], [-3.577, 5.255, 26.078], [-0.91, 3.914, 26.079], [-6.249, 6.589, 26.071], [-4.915, 2.584, 26.071], [-2.236, 1.25, 26.079], [-7.588, 3.917, 26.078], [-0.236, 8.609, 27.607], [2.445, 7.262, 27.641], [-2.911, 9.939, 27.657], [-1.582, 5.919, 27.641], [1.1, 4.573, 27.608], [-4.245, 7.253, 27.657], [-2.917, 3.249, 27.649], [-0.23, 1.912, 27.65], [-5.582, 4.586, 27.602]]}, "structure_relaxed_in_r2scan": {"lattice_angstrom": [[4.01, 8.019, 0.0], [-8.019, 4.01, 0.0], [-3.579, 0.593, 45.846]], "species": ["Ta", "Ta", "Ta", "Ta", "Ta", "Ta", "Ta", "Ta", "Ta", "N", "N", "N", "N", "N", "N", "N", "N", "N", "N", "N", "N", "N", "N", "N", "N", "N", "N", "Ta", "Ta", "Ta", "Ta", "Ta", "Ta", "Ta", "Ta", "As", "As", "As", "As", "As", "Ga", "Ga", "Ga", "Ga", "Ga", "As", "As", "As", "As", "As", "Ga", "Ga", "Ga", "Ga", "Ga", "As", "As", "As", "As", "As", "Ga", "Ga", "Ga", "Ga", "Ga", "As", "As", "As", "As", "As", "Ga", "Ga", "Ga", "Ga", "Ga", "As", "As", "As", "As", "As", "Ga", "Ga", "Ga", "Ga", "Ga", "As", "As", "As", "As", "As", "Ga", "Ga", "Ga", "Ga", "Ga", "As", "As", "As", "As", "As", "Ga", "Ga", "Ga", "Ga", "Ga", "As", "As", "As", "As", "As", "Ga", "Ga", "Ga", "Ga", "Ga", "As", "As", "As", "As", "As", "Ta", "Ta", "Ta", "Ta", "Ta", "Ta", "Ta", "N", "Ta", "N", "N", "N", "N", "N", "N", "N", "N", "N", "N", "N", "N", "N", "N", "N", "N", "N", "Ta", "Ta", "Ta", "Ta", "Ta", "Ta", "Ta", "Ta", "Ta", "Mo", "Mo", "Mo", "Mo", "Mo", "Mo", "Mo", "Mo", "Mo", "Mo", "Mo", "Mo", "Mo", "Mo", "Mo", "Mo", "Mo", "Mo", "Ta", "Ta", "Ta", "Ta", "Ta", "Ta", "Ta", "Ta", "Ta", "N", "N", "N", "N", "N", "N", "N", "N", "N", "N", "N", "N", "N", "N", "N", "N", "N", "N", "Ta", "Ta", "Ta", "Ta", "Ta", "Ta", "Ta", "Ta", "Ta", "Mo", "Mo", "Mo", "Mo", "Mo", "Mo", "Mo", "Mo", "Mo", "Mo", "Mo", "Mo", "Mo", "Mo", "Mo", "Mo", "Mo", "Mo"], "cartesian_positions_angstrom": [[-3.999, 10.012, -16.329], [1.415, 7.38, -16.27], [-5.29, 7.362, -16.271], [-1.405, 8.652, -16.261], [-6.727, 4.658, -16.273], [-0.068, 4.634, -16.2], [-3.928, 3.359, -16.204], [-2.664, 6.008, -16.181], [-1.333, 2.007, -16.176], [-2.003, 4.009, -16.0], [3.364, 8.003, -15.936], [-3.351, 8.017, -15.934], [1.97, 5.331, -15.964], [0.722, 2.674, -15.984], [-1.96, 10.704, -15.958], [-4.714, 5.328, -15.988], [0.626, 9.329, -15.978], [-0.61, 6.692, -15.981], [-4.002, 10.017, -14.196], [-6.672, 4.658, -13.96], [-5.344, 7.358, -13.964], [-2.659, 6.097, -13.944], [-1.34, 1.911, -13.943], [1.416, 7.382, -13.973], [-1.406, 8.643, -13.971], [-4.062, 3.325, -13.928], [0.064, 4.68, -13.925], [2.087, 5.398, -13.869], [-2.075, 10.628, -13.856], [0.731, 9.428, -13.848], [-0.721, 6.598, -13.852], [0.502, 2.69, -13.817], [-4.501, 5.316, -13.821], [-3.419, 8.08, -13.348], [3.429, 7.946, -13.354], [-4.008, 10.021, -11.494], [-4.027, 6.199, -11.366], [0.022, 1.809, -11.365], [-0.066, 6.768, -11.224], [0.068, 9.268, -11.223], [-6.013, 6.013, -9.965], [2.046, 6.066, -9.921], [-1.939, 1.92, -9.915], [-2.066, 6.097, -9.914], [-2.045, 9.974, -9.921], [-2.003, 4.009, -8.588], [1.941, 4.014, -8.539], [-5.949, 4.005, -8.536], [2.08, 8.008, -8.418], [-2.078, 8.031, -8.419], [-0.03, 4.013, -7.11], [-3.977, 4.005, -7.109], [-4.092, 8.028, -7.064], [-7.936, 4.001, -7.063], [0.0, 8.019, -7.078], [-4.001, 2.011, -5.672], [-4.016, 6.006, -5.674], [-4.01, 10.024, -5.65], [0.007, 2.014, -5.674], [-0.008, 6.007, -5.673], [2.005, 6.015, -4.253], [-2.005, 2.005, -4.253], [-2.005, 6.015, -4.253], [-2.005, 10.024, -4.253], [-6.015, 6.015, -4.253], [2.005, 8.019, -2.835], [-2.005, 4.01, -2.835], [-2.005, 8.019, -2.835], [-6.015, 4.01, -2.835], [2.005, 4.01, -2.835], [-4.01, 8.019, -1.418], [4.01, 8.019, -1.418], [0.0, 4.01, -1.418], [0.0, 8.019, -1.418], [-4.01, 4.01, -1.418], [-4.01, 10.024, 0.0], [0.0, 2.005, 0.0], [0.0, 6.015, 0.0], [-4.01, 2.005, 0.0], [-4.01, 6.015, 0.0], [-2.005, 6.015, 1.418], [-2.005, 10.024, 1.418], [-6.015, 6.015, 1.418], [2.005, 6.015, 1.418], [-2.005, 2.005, 1.418], [-2.005, 8.019, 2.835], [-6.015, 4.01, 2.835], [2.005, 4.01, 2.835], [2.005, 8.019, 2.835], [-2.005, 4.01, 2.835], [0.0, 4.01, 4.253], [0.0, 8.019, 4.253], [-4.01, 4.01, 4.253], [-4.01, 8.019, 4.253], [0.0, 0.0, 4.253], [0.007, 6.033, 5.688], [-4.006, 2.0, 5.688], [-4.011, 6.005, 5.661], [-4.012, 10.019, 5.663], [-0.017, 2.003, 5.647], [-6.038, 5.92, 7.041], [-2.016, 6.05, 7.083], [-2.022, 9.993, 7.087], [2.025, 6.076, 7.11], [-1.987, 2.038, 7.104], [-6.011, 7.953, 8.37], [-2.039, 4.075, 8.508], [-2.03, 8.017, 8.561], [2.143, 8.1, 8.56], [-6.04, 3.939, 8.516], [0.036, 4.018, 9.781], [0.068, 8.076, 9.857], [-4.111, 7.889, 9.907], [-4.047, 3.976, 9.939], [-7.894, 3.946, 10.188], [0.59, 6.051, 11.175], [-4.958, 9.838, 11.242], [-4.395, 5.951, 11.324], [-3.961, 1.982, 11.332], [-0.232, 2.301, 11.56], [-7.684, 3.988, 13.001], [-2.178, 1.347, 13.337], [-6.296, 6.543, 13.368], [-0.975, 10.512, 13.739], [-3.523, 5.448, 13.746], [0.369, 6.68, 13.792], [-0.824, 3.852, 13.817], [-2.946, 10.084, 13.795], [-4.83, 9.27, 13.824], [-5.683, 4.569, 13.822], [-1.547, 5.88, 13.78], [2.467, 7.386, 13.891], [-2.897, 3.302, 13.928], [1.14, 4.549, 13.953], [-0.149, 8.623, 13.908], [-4.314, 7.289, 13.942], [-0.181, 1.786, 14.085], [-4.9, 2.628, 15.896], [-3.601, 5.219, 15.892], [-2.265, 1.27, 15.869], [-0.906, 3.943, 15.887], [-6.227, 6.6, 15.884], [0.481, 6.567, 15.899], [-4.945, 9.304, 15.952], [-2.244, 7.969, 15.908], [-7.575, 3.889, 15.992], [-2.895, 9.921, 16.107], [-0.267, 8.586, 16.131], [-5.665, 4.62, 16.177], [-1.606, 6.013, 16.045], [-4.196, 7.274, 16.146], [2.477, 7.366, 16.175], [-2.879, 3.228, 16.214], [1.112, 4.522, 16.221], [-0.221, 1.865, 16.208], [-2.237, 7.942, 18.122], [0.441, 6.585, 18.05], [-4.929, 9.286, 18.08], [-3.575, 5.251, 18.054], [-0.906, 3.95, 18.068], [-6.229, 6.607, 18.117], [-4.907, 2.604, 18.061], [-2.263, 1.254, 18.112], [-7.575, 3.898, 18.156], [-0.239, 8.599, 19.682], [2.432, 7.27, 19.696], [-2.904, 9.932, 19.699], [-1.573, 5.936, 19.684], [1.096, 4.596, 19.7], [-4.237, 7.266, 19.683], [-2.904, 3.262, 19.692], [-0.237, 1.926, 19.676], [-5.575, 4.598, 19.696], [-2.236, 7.946, 21.539], [0.453, 6.585, 21.572], [-4.935, 9.279, 21.569], [-3.585, 5.239, 21.561], [-0.9, 3.938, 21.553], [-6.241, 6.614, 21.556], [-4.902, 2.606, 21.576], [-2.257, 1.258, 21.546], [-7.574, 3.913, 21.546], [-0.24, 8.596, 21.908], [2.447, 7.289, 21.921], [-2.908, 9.934, 21.917], [-1.579, 5.945, 21.904], [1.095, 4.583, 21.931], [-4.229, 7.267, 21.906], [-2.89, 3.255, 21.923], [-0.235, 1.916, 21.896], [-5.594, 4.608, 21.92], [-2.229, 7.941, 23.842], [0.441, 6.6, 23.862], [-4.928, 9.271, 23.851], [-3.589, 5.256, 23.851], [-0.894, 3.932, 23.846], [-6.243, 6.604, 23.859], [-4.906, 2.594, 23.862], [-2.254, 1.25, 23.847], [-7.575, 3.928, 23.849], [-0.241, 8.6, 24.221], [2.456, 7.28, 24.217], [-2.918, 9.934, 24.206], [-1.582, 5.934, 24.204], [1.096, 4.591, 24.233], [-4.222, 7.275, 24.206], [-2.885, 3.263, 24.219], [-0.246, 1.916, 24.196], [-5.59, 4.598, 24.226], [-2.237, 7.94, 26.071], [0.438, 6.6, 26.086], [-4.912, 9.272, 26.073], [-3.58, 5.262, 26.076], [-0.899, 3.927, 26.072], [-6.244, 6.603, 26.078], [-4.91, 2.59, 26.078], [-2.242, 1.256, 26.072], [-7.578, 3.928, 26.077], [-0.235, 8.62, 27.671], [2.463, 7.278, 27.687], [-2.919, 9.937, 27.711], [-1.591, 5.926, 27.687], [1.107, 4.579, 27.67], [-4.227, 7.272, 27.713], [-2.898, 3.262, 27.706], [-0.24, 1.919, 27.706], [-5.58, 4.597, 27.654]]}}, {"contact_face": "(001)", "contact_strains_percent": [3.0, 3.0], "area_angstrom2": 80.4, "formula": "As45Ga40Mo32N48Ta46", "electron_barrier_eV": 0.67, "hole_barrier_eV": 0.55, "interface_energy_J_per_m2": 0.89, "k_mesh": [4, 4, 1], "largest_force_eV_per_angstrom": 0.133, "relaxation_settled": true, "thickest_mixed_layer_angstrom": 0.0, "contact_atoms": 126, "contact_atoms_over_3.6_angstrom_from_the_semiconductors": 98, "structure_from_the_learned_potential": {"lattice_angstrom": [[4.01, 8.019, 0.0], [-8.019, 4.01, 0.0], [0.144, -3.001, 44.993]], "species": ["Ta", "Ta", "Ta", "Ta", "Ta", "Ta", "Ta", "Ta", "N", "N", "N", "N", "N", "N", "N", "N", "N", "N", "Ta", "N", "N", "N", "N", "Ta", "N", "N", "Ta", "Ta", "Ta", "Ta", "Ta", "As", "As", "As", "As", "As", "Ga", "Ga", "Ga", "Ga", "Ga", "As", "As", "As", "As", "As", "Ga", "Ga", "Ga", "Ga", "Ga", "As", "As", "As", "As", "As", "Ga", "Ga", "Ga", "Ga", "Ga", "As", "As", "As", "As", "As", "Ga", "Ga", "Ga", "Ga", "Ga", "As", "As", "As", "As", "As", "Ga", "Ga", "Ga", "Ga", "Ga", "As", "As", "As", "As", "As", "Ga", "Ga", "Ga", "Ga", "Ga", "As", "As", "As", "As", "As", "Ga", "Ga", "Ga", "Ga", "Ga", "As", "As", "As", "As", "As", "Ga", "Ga", "Ga", "Ga", "Ga", "As", "As", "As", "As", "As", "Ta", "Ta", "Ta", "Ta", "Ta", "N", "Ta", "N", "N", "N", "N", "N", "N", "N", "Ta", "N", "N", "N", "N", "N", "N", "N", "N", "Ta", "Ta", "Ta", "Ta", "Ta", "Ta", "Ta", "Ta", "Mo", "Mo", "Mo", "Mo", "Mo", "Mo", "Mo", "Mo", "Mo", "Mo", "Mo", "Mo", "Mo", "Mo", "Mo", "Mo", "Ta", "Ta", "Ta", "Ta", "Ta", "Ta", "Ta", "Ta", "N", "N", "N", "N", "N", "N", "N", "N", "N", "N", "N", "N", "N", "N", "N", "N", "Ta", "Ta", "Ta", "Ta", "Ta", "Ta", "Ta", "Ta", "Mo", "Mo", "Mo", "Mo", "Mo", "Mo", "Mo", "Mo", "Mo", "Mo", "Mo", "Mo", "Mo", "Mo", "Mo", "Mo"], "cartesian_positions_angstrom": [[-5.143, 6.177, -16.105], [1.022, 8.13, -16.1], [-2.994, 10.016, -16.08], [-2.092, 7.138, -16.078], [1.912, 5.034, -16.057], [-3.958, 3.079, -16.07], [-1.148, 4.045, -16.051], [-0.174, 1.053, -16.04], [-6.045, 4.096, -15.855], [-0.1, 6.103, -15.847], [-2.055, 2.076, -15.853], [-0.938, 9.077, -15.814], [-3.131, 5.168, -15.793], [2.994, 6.953, -15.745], [0.81, 3.054, -15.743], [-4.092, 8.106, -15.694], [0.99, 7.99, -13.923], [-2.737, 10.092, -13.915], [-6.074, 4.236, -13.919], [-5.226, 6.135, -13.897], [-0.009, 0.776, -13.893], [1.782, 5.076, -13.809], [-2.044, 7.172, -13.807], [-0.196, 6.141, -13.79], [-1.159, 4.192, -13.795], [-4.102, 3.215, -13.801], [-0.854, 9.408, -13.761], [2.782, 7.173, -13.745], [-3.041, 5.075, -13.746], [0.703, 3.325, -13.653], [-3.975, 7.904, -13.499], [-4.189, 9.83, -11.525], [-3.867, 6.118, -11.399], [0.151, 2.653, -11.27], [-0.097, 9.134, -11.225], [-0.036, 6.571, -11.152], [-1.935, 1.949, -10.057], [-5.928, 6.017, -9.975], [-2.14, 9.896, -9.976], [2.014, 5.974, -9.879], [-2.035, 6.104, -9.802], [-5.999, 3.96, -8.628], [-2.036, 3.972, -8.596], [2.103, 8.025, -8.526], [-5.988, 7.984, -8.475], [-2.088, 8.048, -8.371], [-4.016, 3.982, -7.143], [-0.025, 3.982, -7.131], [-7.959, 4.022, -7.104], [0.04, 8.043, -7.11], [-4.061, 8.029, -6.976], [-4.004, 2.01, -5.677], [-4.021, 5.973, -5.668], [-4.009, 10.059, -5.645], [0.007, 2.005, -5.676], [0.0, 6.008, -5.707], [2.005, 6.015, -4.253], [-2.005, 2.005, -4.253], [-2.005, 6.015, -4.253], [-2.005, 10.024, -4.253], [-6.015, 6.015, -4.253], [2.005, 8.019, -2.835], [-2.005, 4.01, -2.835], [-2.005, 8.019, -2.835], [-6.015, 4.01, -2.835], [2.005, 4.01, -2.835], [-4.01, 8.019, -1.418], [4.01, 8.019, -1.418], [0.0, 4.01, -1.418], [0.0, 8.019, -1.418], [-4.01, 4.01, -1.418], [-4.01, 10.024, 0.0], [0.0, 2.005, 0.0], [0.0, 6.015, 0.0], [-4.01, 2.005, 0.0], [-4.01, 6.015, 0.0], [-2.005, 6.015, 1.418], [-2.005, 10.024, 1.418], [-6.015, 6.015, 1.418], [2.005, 6.015, 1.418], [-2.005, 2.005, 1.418], [-2.005, 8.019, 2.835], [-6.015, 4.01, 2.835], [2.005, 4.01, 2.835], [2.005, 8.019, 2.835], [-2.005, 4.01, 2.835], [0.0, 4.01, 4.253], [0.0, 8.019, 4.253], [-4.01, 4.01, 4.253], [-4.01, 8.019, 4.253], [0.0, 0.0, 4.253], [0.002, 6.008, 5.676], [-4.004, 1.998, 5.677], [-3.973, 6.013, 5.644], [-4.016, 10.024, 5.706], [-0.041, 2.017, 5.667], [-6.004, 6.073, 6.974], [-1.982, 9.988, 7.109], [-1.992, 5.958, 7.103], [1.977, 6.044, 7.132], [-2.033, 2.015, 7.143], [-5.987, 4.098, 8.364], [1.969, 3.986, 8.476], [-1.999, 7.923, 8.525], [1.972, 8.055, 8.597], [-2.056, 3.998, 8.626], [-7.926, 4.045, 9.805], [-4.051, 8.015, 9.877], [-4.142, 4.146, 9.968], [-0.002, 3.928, 9.978], [-0.053, 7.953, 10.054], [-3.448, 10.065, 11.148], [-0.884, 10.126, 11.222], [0.65, 5.871, 11.266], [0.103, 1.869, 11.401], [-4.206, 6.2, 11.525], [-6.125, 5.991, 13.495], [1.313, 5.313, 13.653], [-0.946, 1.059, 13.747], [-2.846, 7.234, 13.744], [-4.631, 2.867, 13.762], [-2.798, 2.095, 13.788], [-3.873, 10.228, 13.79], [2.198, 7.178, 13.8], [-6.858, 4.051, 13.803], [-4.952, 8.252, 13.811], [-1.212, 6.033, 13.895], [0.13, 3.238, 13.893], [-3.93, 4.752, 13.913], [-2.035, 9.035, 13.922], [-1.788, 4.074, 13.92], [-5.923, 6.101, 15.698], [1.058, 5.212, 15.75], [-3.063, 7.034, 15.746], [-0.838, 1.132, 15.798], [-4.954, 2.952, 15.816], [0.074, 8.074, 15.856], [-3.918, 10.129, 15.848], [-1.912, 4.047, 15.856], [-0.942, 6.193, 16.04], [2.047, 7.169, 16.047], [-2.935, 1.959, 16.058], [-4.987, 8.118, 16.056], [-6.891, 4.103, 16.075], [-4.01, 5.006, 16.078], [-1.895, 9.011, 16.094], [0.168, 3.146, 16.099], [1.076, 5.108, 17.914], [-5.936, 6.09, 17.905], [-2.948, 7.08, 17.905], [-1.93, 4.082, 17.93], [-0.912, 1.085, 17.922], [-3.94, 10.099, 17.928], [-4.937, 3.058, 17.936], [0.078, 8.085, 18.002], [-4.942, 8.091, 19.397], [-3.936, 5.082, 19.398], [-0.933, 6.081, 19.407], [0.077, 3.085, 19.401], [-6.943, 4.082, 19.405], [-1.941, 9.086, 19.413], [-2.926, 2.079, 19.416], [2.088, 7.09, 19.411], [1.084, 5.088, 21.212], [-5.934, 6.091, 21.205], [-2.935, 7.09, 21.213], [-1.927, 4.089, 21.22], [-0.918, 1.084, 21.218], [-3.929, 10.1, 21.22], [-4.934, 3.086, 21.217], [0.077, 8.098, 21.221], [-4.933, 8.096, 21.55], [-3.932, 5.086, 21.553], [-0.926, 6.092, 21.553], [0.08, 3.087, 21.551], [-6.938, 4.086, 21.555], [-1.928, 9.098, 21.558], [-2.929, 2.085, 21.56], [2.086, 7.097, 21.556], [1.082, 5.091, 23.436], [-5.938, 6.093, 23.444], [-2.928, 7.093, 23.446], [-1.925, 4.091, 23.443], [-0.925, 1.084, 23.441], [-3.932, 10.1, 23.444], [-4.937, 3.086, 23.444], [0.078, 8.098, 23.434], [-4.932, 8.091, 23.776], [-3.934, 5.092, 23.784], [-0.925, 6.094, 23.772], [0.081, 3.089, 23.77], [-6.937, 4.091, 23.777], [-1.928, 9.101, 23.772], [-2.932, 2.091, 23.774], [2.084, 7.095, 23.769], [1.082, 5.078, 25.582], [-5.944, 6.087, 25.599], [-2.934, 7.092, 25.599], [-1.933, 4.087, 25.592], [-0.931, 1.087, 25.586], [-3.932, 10.095, 25.59], [-4.947, 3.087, 25.595], [0.07, 8.103, 25.58], [-4.929, 8.079, 27.09], [-3.941, 5.092, 27.092], [-0.909, 6.092, 27.057], [0.071, 3.08, 27.067], [-6.968, 4.084, 27.084], [-1.933, 9.098, 27.064], [-2.944, 2.098, 27.072], [2.084, 7.096, 26.992]]}, "structure_relaxed_in_r2scan": {"lattice_angstrom": [[4.01, 8.019, 0.0], [-8.019, 4.01, 0.0], [0.107, -3.06, 44.911]], "species": ["Ta", "Ta", "Ta", "Ta", "Ta", "Ta", "Ta", "Ta", "N", "N", "N", "N", "N", "N", "N", "N", "N", "N", "Ta", "N", "N", "N", "N", "Ta", "N", "N", "Ta", "Ta", "Ta", "Ta", "Ta", "As", "As", "As", "As", "As", "Ga", "Ga", "Ga", "Ga", "Ga", "As", "As", "As", "As", "As", "Ga", "Ga", "Ga", "Ga", "Ga", "As", "As", "As", "As", "As", "Ga", "Ga", "Ga", "Ga", "Ga", "As", "As", "As", "As", "As", "Ga", "Ga", "Ga", "Ga", "Ga", "As", "As", "As", "As", "As", "Ga", "Ga", "Ga", "Ga", "Ga", "As", "As", "As", "As", "As", "Ga", "Ga", "Ga", "Ga", "Ga", "As", "As", "As", "As", "As", "Ga", "Ga", "Ga", "Ga", "Ga", "As", "As", "As", "As", "As", "Ga", "Ga", "Ga", "Ga", "Ga", "As", "As", "As", "As", "As", "Ta", "Ta", "Ta", "Ta", "Ta", "N", "Ta", "N", "N", "N", "N", "N", "N", "N", "Ta", "N", "N", "N", "N", "N", "N", "N", "N", "Ta", "Ta", "Ta", "Ta", "Ta", "Ta", "Ta", "Ta", "Mo", "Mo", "Mo", "Mo", "Mo", "Mo", "Mo", "Mo", "Mo", "Mo", "Mo", "Mo", "Mo", "Mo", "Mo", "Mo", "Ta", "Ta", "Ta", "Ta", "Ta", "Ta", "Ta", "Ta", "N", "N", "N", "N", "N", "N", "N", "N", "N", "N", "N", "N", "N", "N", "N", "N", "Ta", "Ta", "Ta", "Ta", "Ta", "Ta", "Ta", "Ta", "Mo", "Mo", "Mo", "Mo", "Mo", "Mo", "Mo", "Mo", "Mo", "Mo", "Mo", "Mo", "Mo", "Mo", "Mo", "Mo"], "cartesian_positions_angstrom": [[-5.092, 6.219, -16.048], [1.044, 8.205, -16.027], [-2.996, 9.988, -16.025], [-2.09, 7.18, -16.011], [1.977, 5.016, -16.006], [-3.919, 3.043, -16.002], [-1.069, 4.014, -16.016], [-0.147, 1.148, -16.005], [-6.01, 4.104, -15.86], [-0.053, 6.099, -15.832], [-2.024, 2.102, -15.825], [-0.962, 9.103, -15.834], [-3.051, 5.132, -15.794], [2.984, 7.047, -15.774], [0.903, 3.08, -15.764], [-4.061, 8.118, -15.684], [1.032, 8.018, -13.889], [-2.758, 10.122, -13.892], [-6.031, 4.143, -13.943], [-5.208, 6.165, -13.88], [0.023, 0.91, -13.883], [1.841, 5.036, -13.803], [-2.033, 7.19, -13.804], [-0.067, 6.135, -13.804], [-1.104, 4.2, -13.801], [-4.013, 3.173, -13.764], [-0.804, 9.362, -13.763], [2.916, 7.204, -13.774], [-3.039, 4.976, -13.756], [0.71, 3.223, -13.608], [-3.984, 7.852, -13.446], [-4.202, 9.831, -11.493], [-3.848, 6.065, -11.396], [0.135, 2.683, -11.222], [-0.089, 9.165, -11.202], [-0.017, 6.637, -11.122], [-1.941, 1.956, -10.024], [-5.912, 6.02, -9.987], [-2.16, 9.887, -9.98], [2.02, 5.987, -9.858], [-2.023, 6.108, -9.813], [-5.994, 3.959, -8.623], [-2.03, 3.984, -8.571], [2.101, 8.033, -8.49], [-5.993, 7.982, -8.464], [-2.094, 8.047, -8.36], [-4.018, 3.991, -7.137], [-0.022, 3.976, -7.12], [-7.945, 4.023, -7.096], [0.029, 8.046, -7.102], [-4.068, 8.027, -6.971], [-4.005, 2.015, -5.673], [-4.024, 5.975, -5.66], [-4.006, 10.059, -5.641], [0.008, 2.004, -5.667], [-0.0, 6.008, -5.704], [2.005, 6.015, -4.253], [-2.005, 2.005, -4.253], [-2.005, 6.015, -4.253], [-2.005, 10.024, -4.253], [-6.015, 6.015, -4.253], [2.005, 8.019, -2.835], [-2.005, 4.01, -2.835], [-2.005, 8.019, -2.835], [-6.015, 4.01, -2.835], [2.005, 4.01, -2.835], [-4.01, 8.019, -1.418], [4.01, 8.019, -1.418], [0.0, 4.01, -1.418], [0.0, 8.019, -1.418], [-4.01, 4.01, -1.418], [-4.01, 10.024, 0.0], [0.0, 2.005, 0.0], [0.0, 6.015, 0.0], [-4.01, 2.005, 0.0], [-4.01, 6.015, 0.0], [-2.005, 6.015, 1.418], [-2.005, 10.024, 1.418], [-6.015, 6.015, 1.418], [2.005, 6.015, 1.418], [-2.005, 2.005, 1.418], [-2.005, 8.019, 2.835], [-6.015, 4.01, 2.835], [2.005, 4.01, 2.835], [2.005, 8.019, 2.835], [-2.005, 4.01, 2.835], [0.0, 4.01, 4.253], [0.0, 8.019, 4.253], [-4.01, 4.01, 4.253], [-4.01, 8.019, 4.253], [0.0, 0.0, 4.253], [-0.002, 6.006, 5.665], [-4.001, 2.0, 5.672], [-3.975, 6.012, 5.639], [-4.019, 10.024, 5.703], [-0.041, 2.019, 5.66], [-6.007, 6.072, 6.969], [-1.981, 9.995, 7.1], [-1.993, 5.942, 7.094], [1.969, 6.038, 7.118], [-2.026, 2.013, 7.136], [-5.99, 4.099, 8.357], [1.963, 3.989, 8.459], [-1.994, 7.925, 8.488], [1.976, 8.045, 8.57], [-2.055, 3.991, 8.619], [-7.929, 4.027, 9.81], [-4.043, 8.003, 9.854], [-4.148, 4.166, 9.974], [0.003, 3.908, 9.985], [-0.052, 7.956, 10.022], [-3.393, 10.038, 11.118], [-0.866, 10.117, 11.195], [0.674, 5.88, 11.218], [0.045, 1.844, 11.392], [-4.209, 6.206, 11.488], [-6.188, 5.984, 13.44], [1.215, 5.303, 13.604], [-1.046, 1.036, 13.751], [-2.83, 7.114, 13.769], [-4.677, 2.807, 13.756], [-2.848, 2.008, 13.755], [-3.898, 10.091, 13.798], [2.188, 7.12, 13.796], [-6.852, 4.04, 13.799], [-4.991, 8.184, 13.798], [-1.104, 5.993, 13.878], [0.145, 3.204, 13.874], [-3.924, 4.764, 13.886], [-2.013, 8.996, 13.884], [-1.879, 4.029, 13.937], [-5.924, 6.07, 15.678], [1.069, 5.112, 15.758], [-2.985, 7.042, 15.768], [-0.89, 1.046, 15.789], [-4.94, 2.968, 15.827], [0.089, 8.041, 15.818], [-3.933, 10.08, 15.826], [-1.92, 4.007, 15.853], [-0.864, 6.165, 15.998], [2.0, 7.084, 16.011], [-2.978, 1.917, 15.994], [-5.013, 8.049, 16.002], [-6.86, 4.098, 16.007], [-4.057, 5.001, 16.018], [-1.827, 8.983, 16.023], [0.195, 3.089, 16.042], [1.083, 5.056, 17.897], [-5.941, 6.054, 17.883], [-2.949, 7.036, 17.874], [-1.934, 4.042, 17.888], [-0.912, 1.044, 17.876], [-3.93, 10.056, 17.88], [-4.937, 3.024, 17.909], [0.085, 8.052, 17.964], [-4.936, 8.051, 19.354], [-3.937, 5.046, 19.358], [-0.929, 6.042, 19.363], [0.078, 3.04, 19.357], [-6.94, 4.044, 19.356], [-1.938, 9.049, 19.365], [-2.922, 2.039, 19.364], [2.094, 7.053, 19.358], [1.078, 5.047, 21.186], [-5.936, 6.042, 21.187], [-2.927, 7.043, 21.197], [-1.928, 4.051, 21.2], [-0.914, 1.031, 21.2], [-3.932, 10.061, 21.198], [-4.941, 3.047, 21.19], [0.073, 8.044, 21.197], [-4.94, 8.049, 21.495], [-3.939, 5.043, 21.502], [-0.919, 6.047, 21.503], [0.084, 3.042, 21.498], [-6.935, 4.044, 21.501], [-1.924, 9.057, 21.502], [-2.936, 2.037, 21.498], [2.077, 7.046, 21.498], [1.077, 5.046, 23.399], [-5.936, 6.044, 23.406], [-2.931, 7.046, 23.407], [-1.93, 4.045, 23.407], [-0.923, 1.033, 23.407], [-3.933, 10.06, 23.404], [-4.938, 3.043, 23.404], [0.076, 8.049, 23.406], [-4.944, 8.051, 23.709], [-3.943, 5.041, 23.716], [-0.919, 6.044, 23.714], [0.087, 3.044, 23.706], [-6.93, 4.045, 23.714], [-1.923, 9.061, 23.708], [-2.94, 2.044, 23.707], [2.076, 7.04, 23.704], [1.083, 5.034, 25.542], [-5.937, 6.047, 25.552], [-2.932, 7.045, 25.546], [-1.931, 4.041, 25.547], [-0.929, 1.047, 25.543], [-3.929, 10.052, 25.539], [-4.937, 3.04, 25.55], [0.076, 8.06, 25.544], [-4.921, 8.033, 27.031], [-3.939, 5.042, 27.022], [-0.91, 6.044, 26.996], [0.077, 3.042, 27.025], [-6.952, 4.046, 27.007], [-1.928, 9.048, 27.017], [-2.94, 2.051, 27.03], [2.082, 7.057, 26.939]]}}], "notes_on_the_results": {"notes": ["in cells 1 and 2 the two interfaces together are rich in the semiconductor's anions, as the search could choose among a face's endings and add atoms; a real contact with fewer to draw on could have another barrier", "the search could add or remove atoms at the chemical potentials given, as if from a reservoir, and the interface energy includes what that gained; had the two crystals been their only source, with pure elements left over, the same cells would give 2.43 J/m², or less if those elements reacted in turn", "the calculated gap is 0.2 to 0.4 eV narrower than the measured one"]}, "run_times": ["structure search with the learned potential PET-MAD, 2 runs (211 to 227 atoms): 1,235 to 1,292 s each on 16 vCPUs (AMD EPYC).", "r²SCAN relaxation in our DFT code (227 atoms): 361 s on 60 vCPUs (AMD EPYC).", "r²SCAN single point in our DFT code (227 atoms): 778 s on 60 vCPUs (AMD EPYC).", "r²SCAN relaxation in our DFT code (211 atoms): 1,271 s on 16 vCPUs (AMD EPYC).", "r²SCAN single point in our DFT code (211 atoms): 294 s on 60 vCPUs (AMD EPYC)."]}